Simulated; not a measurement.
{"formula": "Sr4N2BrCl", "space_group": "R-3m", "property": "orbital make-up of the electronic states", "method": {"name": "r²SCAN, with Löwdin's projections of the states", "program": "our DFT code", "known_error": "In our tests on 61 crystals, our DFT code and VASP agreed within 0.05 eV on a centre and 1 point on a share nine times in ten, but another choice of orbitals often changes a share by 10 to 60% of itself, and typically moves a centre by 0.1 eV, or by 0.3 for an early metal's d and 0.7 for a metal's p."}, "notes": ["Our DFT code projects the states on free atoms' orbitals, made orthogonal by Löwdin's method, and our own script averages over energy, so counts and shares are approximate.", "A shell's centre is the mean energy of the middle 80% of its filled states, over all its element's atoms, and its marks are the means around their 10% and 90% points. Its count includes its share of the bonds, so a formally empty shell has one too.", "What a shell has below the lowest energy that is counted, as in the 2s bands of N, O and F, is left out, so its count can be short.", "Energies are from the valence-band top, and states are counted down to −12 eV. A shell may have gaps between its marks, so its centre is a mean and needn't be a level. Weight in a distant band can pull a mark far out, and the centre too.", "The shares of the highest filled and the lowest empty state are means over any states that are degenerate with them. Those within 0.3 eV can differ, since a flatter band nearby can outweigh that state.", "The rest of the states lies in shells that aren't named, such as most elements' outer s, or in no orbital, as between the atoms. Most metals' empty p shells aren't projected on, so their neighbours' counts and shares take in part of that weight.", "The empty d shell of Sr is projected on for the shares, and not for the counts.", "The d shell of Sr is wide enough to take in part of the neighbours' states, so its weight in the filled states can be too high.", "These states are calculated without spin–orbit coupling, which would split Br 4p.", "The remaining notes are on the crystal's structure and ground state.", "The gap in r²SCAN is typically 20 to 30% too narrow, by our tests."], "caution": "The crystal's structure or ground state is in some doubt; see the notes after the results.", "structure": {"cell": {"a": 3.911, "c": 43.086}, "sites": [["Sr", "6c", 0, 0, 0.1163], ["Sr", "6c", 0, 0, 0.3876], ["N", "6c", 0, 0, 0.248], ["Br", "3a", 0, 0, 0], ["Cl", "3b", 0, 0, 0.5]], "relaxed_in": "r²SCAN", "starting_structure": "a calculated one from the Materials Project"}, "values": {"filled_shells": {"N 2p": {"electrons_per_atom": 4.9, "centre_eV": -0.31, "lower_mark_eV": -0.8, "upper_mark_eV": 0.0}, "Br 4p": {"electrons_per_atom": 5.7, "centre_eV": -4.16, "lower_mark_eV": -4.8, "upper_mark_eV": -3.3}, "Cl 3p": {"electrons_per_atom": 5.8, "centre_eV": -4.88, "lower_mark_eV": -5.4, "upper_mark_eV": -4.3}}, "shares_within_0.3_eV_of_the_valence_band_top_percent": {"N 2p": 75, "Sr 4d": 20, "the rest": 4}, "shares_within_0.3_eV_of_the_conduction_band_bottom_percent": {"Sr 4d": 94, "N 2p": 1, "the rest": 5}, "shares_of_the_highest_filled_state_percent": {"N 2p": 77, "Sr 4d": 19, "Br 4p": 1, "Cl 3p": 1, "the rest": 3}, "shares_of_the_lowest_empty_state_percent": {"Sr 4d": 95, "the rest": 5}}, "ground_state": {"method": "r²SCAN", "program": "our DFT code", "energy_above_hull_meV_per_atom": 0, "magnetic_order": "none"}, "notes_on_the_results": {"notes": ["The remaining notes are on the crystal's structure and ground state.", "Learned potentials relaxed some other structures of this formula and put them higher, and DFT didn't calculate them, so one may still be lower."]}, "run_times": {"this_property": ["Our DFT code, r²SCAN single point with density of states, 2 runs (8 atoms, 8×8×8 k-mesh, 16×16×16 k-mesh for the density of states): 16 to 36 s each on 16 vCPUs.", "Of these, the runs added for the analysis of the shells (methods run: r²SCAN) used 9.6 vCPU-minutes.", "Of these, the runs added for the analysis of the band edges (methods run: r²SCAN) used 4.3 vCPU-minutes.", "A calculation may also rest on runs that weren't added for it."]}}